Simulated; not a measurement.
{"material": "amorphous SrTiO₃", "defect": "Ga in place of Ti", "method": "These results are calculated by density functional theory, in the hybrid HSE06 unless a key names another functional. The film is modelled by 6 periodic cells, with no surface, which were chosen from 8 for a low energy and a wide gap. First the learned potential PET-MAD-S 1.6 quenched them from the melt at about 60 K/ps, with springs to keep hot anions from pairing. r²SCAN then aged each by keeping whichever of over 100 local disturbances lowered it, and r²SCAN+rVV10 relaxed it to zero stress. Plain r²SCAN then relaxed its atoms once more. Each site is a random Ti atom of a cell. The film only relaxes about the defect, and isn't melted or annealed with it, so an impurity that was there during growth may be bonded otherwise. Our plane-wave PAW DFT code relaxed each charge at fixed volume and spin, first in r²SCAN (500 eV) from distorted starts and from the neighbouring charges' structures, and then in HSE06 (450 eV) from the best of those, at Γ. Spin–orbit coupling and zero-point motion are left out. Charged cells have Kumagai and Oba's correction, and vertical levels that of Gake et al., both in our own code, with the film's dielectric constants from perturbation theory in r²SCAN, at Γ in one to three of its cells.", "known_error": "In our tests, mostly on vacancies, H and main-group guests in oxides and nitrides, a site's thermodynamic level in HSE06 moved by 0.05 eV in VASP at the same structures (root mean square), by 0.2 in a cell four times as large, and by 0.2 with 60% more starts, which moved a mean of six sites by 0.1. Most hardly moved, and a few by 1 eV or more. Those starts moved HSE06's vertical levels by 0.4 eV, and formation energies in both HSE06 and r²SCAN by 0.2, apart from two sites in Si₃N₄. Where we compared them, HSE06's gaps of such cells lay from about 1.5 eV under measured ones (SiO₂ and AlN) to about 1 over (Nb₂O₅), so whether a level near an edge is in a real film's gap isn't settled.", "check_against_measurements": "In HSE06, eleven vertical levels in amorphous oxides were 0.9 eV from measured absorption, photoemission and detrapping energies (root mean square), which misses our bar of 0.6, though an absorption also has the attraction that these leave out. The error in a change was 1.2 eV, against 2.1 for predicting none. HSE06's thermodynamic levels in two silicate glasses failed against redox potentials in melts: under 80% of pairs were in order, and changes were worse than predicting none. A melt compensates each charge and these cells don't, and the errors follow the defect's charge, by about 1 eV for each unit.", "definitions": "A level is the Fermi level at which two relaxed charges are equal in energy, whatever barrier lies between them. A vertical level keeps the atoms of its first charge, and has no attraction between electron and hole. Each method's edges are its own highest filled and lowest empty levels of the same cell with nothing added. They can be tail states, and they and the film's own traps can lie on the miscoordinated atoms that a fast quench leaves. U is the level at which a charge gains an electron less that at which it loses one. It is given only at sites where every carrier is on or beside the defect, and the spin on the Ga changes in both steps with no bond between anions made or broken, so its mean needn't be the difference of the mean levels. A carrier counts as spread if under about half of it lies in a sphere of 15 atoms' volume. So small a cell can't hold a shallow, hydrogen-like state. A state with no unpaired electron is spin-restricted. Each method has its own state of each charge, which is the lowest that it found, except that one with a spread carrier has to be 0.7 eV lower to count, and one with a carrier trapped elsewhere 0.5 eV. Charges that weren't tried can be lower, as the film itself can trap further carriers. A bond is any contact within 0.45 Å of the covalent radii's sum that no third atom bridges at over 80°. Formation energies have the Fermi level at the method's own valence edge, and exchange atoms with α-Ga and ω-Ti. They leave out what the glass itself gained, where undoing the defect shows a gain. If the Ga held all the change, its formal valence would be the charge plus 4.", "charges_tried": ["0", "−1", "−2", "−3"], "sites": 6, "levels": [{"charges": "0/−1", "above_valence_edge_in_hse06_ev": {"mean": 1.2, "standard_deviation": 0.26, "sites": 6}, "below_conduction_edge_in_hse06_ev": {"mean": 3.61, "standard_deviation": 0.35, "sites": 6}, "above_valence_edge_by_site_in_hse06_ev": [1.59, 0.97, 1.19, 0.9, 1.15, 1.39], "above_valence_edge_where_all_carriers_are_on_or_beside_the_defect_in_hse06_ev": {"mean": 1.2, "standard_deviation": 0.29, "sites": 5}, "above_valence_edge_in_r2scan_ev": {"mean": 0.54, "standard_deviation": 0.22, "sites": 6}, "notes_on_hse06": ["At 5 of the 6 sites the spin changes on the atoms beside the Ga, and hardly on the Ga itself.", "At 1 of the 6 sites a carrier lies mainly on the film's atoms beyond the defect's first neighbours at charge 0, in a trap that the film has anyway or that the defect made."]}, {"charges": "−1/−2", "above_valence_edge_in_hse06_ev": {"mean": 4.19, "standard_deviation": 0.12, "sites": 6}, "below_conduction_edge_in_hse06_ev": {"mean": 0.62, "standard_deviation": 0.08, "sites": 6}, "above_valence_edge_by_site_in_hse06_ev": [4.22, 4.37, 3.99, 4.21, 4.21, 4.13], "above_valence_edge_in_r2scan_ev": {"mean": 3.57, "standard_deviation": 0.14, "sites": 6}, "notes_on_hse06": ["At all 6 sites a carrier lies mainly on the film's atoms beyond the defect's first neighbours at charge −2, in a trap that the film has anyway or that the defect made."]}, {"charges": "−2/−3", "above_valence_edge_in_hse06_ev": {"mean": 4.6, "standard_deviation": 0.36, "sites": 6}, "below_conduction_edge_in_hse06_ev": {"mean": 0.21, "standard_deviation": 0.31, "sites": 6}, "above_valence_edge_by_site_in_hse06_ev": [4.63, 5.31, 4.4, 4.37, 4.35, 4.52], "above_valence_edge_in_r2scan_ev": {"mean": 3.81, "standard_deviation": 0.43, "sites": 6}, "notes_on_hse06": ["At 3 of the 6 sites a carrier lies mainly on the film's atoms beyond the defect's first neighbours at charge −2, in a trap that the film has anyway or that the defect made.", "At 3 of the 6 sites a carrier lies mainly on the film's atoms beyond the defect's first neighbours at charge −2 and −3, in a trap that the film has anyway or that the defect made.", "At 1 of the 6 sites it lies above the conduction edge, so charge −3 is at best metastable."]}], "vertical_levels": [{"from_charge": "0", "to_charge": "−1", "above_valence_edge_in_hse06_ev": {"mean": 2.92, "standard_deviation": 0.22, "sites": 5}, "below_conduction_edge_in_hse06_ev": {"mean": 1.92, "standard_deviation": 0.31, "sites": 5}, "above_valence_edge_by_site_in_hse06_ev": [3.24, 2.63, null, 2.82, 2.96, 2.94], "notes_on_hse06": ["At 1 of the 6 sites there is no value, as a carrier lay away from the defect, the orbital nearest the gap wasn't the defect's, the changed state wasn't found on it, or a calculation failed. The mean leaves such sites out."]}, {"from_charge": "−1", "to_charge": "0", "above_valence_edge_in_hse06_ev": {"mean": 0.11, "sites": 1}, "below_conduction_edge_in_hse06_ev": {"mean": 4.53, "sites": 1}, "above_valence_edge_by_site_in_hse06_ev": [null, null, null, null, null, 0.11], "notes_on_hse06": ["At 5 of the 6 sites there is no value, as a carrier lay away from the defect, the orbital nearest the gap wasn't the defect's, the changed state wasn't found on it, or a calculation failed. The mean leaves such sites out."]}, {"from_charge": "−3", "to_charge": "−2", "above_valence_edge_in_hse06_ev": {"mean": 2.28, "standard_deviation": 0.5, "sites": 3}, "below_conduction_edge_in_hse06_ev": {"mean": 2.64, "standard_deviation": 0.44, "sites": 3}, "above_valence_edge_by_site_in_hse06_ev": [2.03, 2.85, null, null, 1.96, null], "notes_on_hse06": ["At 3 of the 6 sites there is no value, as a carrier lay away from the defect, the orbital nearest the gap wasn't the defect's, the changed state wasn't found on it, or a calculation failed. The mean leaves such sites out."]}], "states_in_hse06": [{"charge": "0", "sites_by_where_its_carriers_lie": {"on or beside the defect": 5, "some trapped elsewhere in the film": 1}, "sites_where_it_is_the_lowest_of_the_charges_tried_somewhere_in_the_gap": 6, "sites_by_unpaired_electrons": {"1": 6}, "sites_by_element_with_most_spin": {"O": 6}, "the_guests_spin_and_bonds_are_of": "the 5 of these sites with no carrier elsewhere", "spin_on_the_added_Ga_where_the_state_has_unpaired_electrons": {"mean": -0.01, "standard_deviation": 0.0, "sites": 5}, "bonds_of_the_added_Ga": {"O": {"mean_number": 4.4, "mean_length_angstrom": 1.9}}, "formation_energy_in_r2scan_ev": {"mean": 5.96, "standard_deviation": 0.18, "sites": 6}}, {"charge": "−1", "sites_where_it_is_the_lowest_of_the_charges_tried_somewhere_in_the_gap": 6, "sites_by_unpaired_electrons": {"0": 6}, "bonds_of_the_added_Ga": {"O": {"mean_number": 4.2, "mean_length_angstrom": 1.88}}, "formation_energy_in_r2scan_ev": {"mean": 6.5, "standard_deviation": 0.24, "sites": 6}}, {"charge": "−2", "sites_by_where_its_carriers_lie": {"some trapped elsewhere in the film": 6}, "sites_where_it_is_the_lowest_of_the_charges_tried_somewhere_in_the_gap": 6, "sites_by_unpaired_electrons": {"1": 6}, "sites_by_element_with_most_spin": {"Ti": 6}, "spin_on_the_added_Ga_where_the_state_has_unpaired_electrons": {"mean": 0.0, "standard_deviation": 0.0, "sites": 6}, "bonds_of_the_added_Ga": {"O": {"mean_number": 4.2, "mean_length_angstrom": 1.87}}, "formation_energy_in_r2scan_ev": {"mean": 10.07, "standard_deviation": 0.32, "sites": 6}}, {"charge": "−3", "sites_by_where_its_carriers_lie": {"on or beside the defect": 3, "some trapped elsewhere in the film": 3}, "sites_where_it_is_the_lowest_of_the_charges_tried_somewhere_in_the_gap": 5, "sites_by_unpaired_electrons": {"0": 3, "2": 3}, "sites_by_element_with_most_spin": {"Ti": 3}, "the_guests_spin_and_bonds_are_of": "the 3 of these sites with no carrier elsewhere", "bonds_of_the_added_Ga": {"O": {"mean_number": 3.0, "mean_length_angstrom": 2.03}, "Sr": {"mean_number": 1.0, "mean_length_angstrom": 3.25}, "Ti": {"mean_number": 0.3, "mean_length_angstrom": 3.09}}, "formation_energy_in_r2scan_ev": {"mean": 13.88, "standard_deviation": 0.45, "sites": 6}}], "film": {"cells": 6, "atoms_in_a_cell": {"O": 63, "Sr": 21, "Ti": 21}, "atoms_of_all_its_cells_by_number_of_bonds_in_r2scan": {"O": {"2": 2, "3": 56, "4": 251, "5": 65, "6": 4}, "Sr": {"4": 1, "5": 1, "6": 40, "7": 49, "8": 28, "9": 6, "11": 1}, "Ti": {"4": 16, "5": 76, "6": 34}}, "density_in_r2scan_rvv10_g_per_cm3": 4.22, "static_dielectric_constant_in_r2scan": 15.33, "electronic_dielectric_constant_in_r2scan": 3.77, "gap_in_hse06_ev": 4.81, "gap_in_r2scan_ev": 3.46, "cells_found_to_trap_one_hole_stably_with_nothing_added_in_hse06": "6 of 6", "level_of_that_hole_above_valence_edge_in_hse06_ev": {"mean": 0.97, "standard_deviation": 0.1, "sites": 6}, "cells_found_to_trap_one_electron_stably_with_nothing_added_in_hse06": "6 of 6", "level_of_that_electron_above_valence_edge_in_hse06_ev": {"mean": 4.03, "standard_deviation": 0.15, "sites": 6}}, "run_times": ["a batch of r²SCAN relaxations in our DFT code, 93 runs (105 atoms): 13 to 1,009 s each on 16 vCPUs (AMD EPYC).", "a batch of HSE06 relaxations in our DFT code, 41 runs (105 atoms): 45 to 1,397 s each on 16 vCPUs (AMD EPYC).", "a batch of HSE06 single points in our DFT code, 6 runs (105 atoms): 43 to 3,017 s each on 16 vCPUs (AMD EPYC)."]}